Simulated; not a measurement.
{"material": "Os on ZnO(10-10)", "family": "contacts to zinc oxide and gallium oxide", "design": {"semiconductor": "ZnO", "face": "(10-10)", "contact": "Os"}, "name": "Os on ZnO(10-10)", "semiconductor": "ZnO", "semiconductor_face": "(10-10)", "contact": "Os", "contact_structure": "hcp", "contact_space_group": "P6_3/mmc", "spin": "none, so any magnetic order is left out", "terminating_element": null, "segregated_element": null, "method": "Periodic cells of alternating semiconductor and contact, each with two interfaces and its own orientation of the contact, which takes the strain. The learned potential PET-MAD chose each cell's endings and arrangement. Our DFT code then relaxed all but the semiconductor's middle in r²SCAN (PAW, 480 eV). A barrier joins r²SCAN's Fermi level to the bulk's HSE06 band edges through the electrostatic potential in that middle, with spin–orbit coupling in the valence edge. It and the interface energy are means of the cell's two interfaces. The interface energy is against the bulk semiconductor and the strained contact, whose strain energy is the learned potential's, at the chemical potentials given, which are in the middle of any range that is left free, and against the pure element for any added atoms. That with no reservoir has each cell at the potentials that favour it least, of those that the two crystals allow. A relaxation has settled once its forces are under 0.12 eV/Å and the next step promises under 0.03 eV, or once they are under 0.35 eV/Å and two steps have gained under 0.03 eV.", "check_against_measurements": {"summary": "This method failed its comparison with measurements on such contacts. Against published electron barriers of 28 contacts on ZnO and β-Ga₂O₃, it was 0.57 eV off (root mean square), and 0.28 eV too low on average. The difference between two contacts was 0.75 eV off, which is worse than the 0.25 eV of predicting none, as it makes barriers vary with the metal far more than measured ones do. Compounds and interface energies are unchecked. That comparison came before the search was made to favour stoichiometric faces, and a rerun of most of its cases was still worse than predicting none. The calculated gaps of ZnO and β-Ga₂O₃ are only 2.50 and 4.19 eV, against a measured 3.35 (as quoted in Allen's thesis, University of Canterbury, 2008) and 4.88 (as quoted by Mock et al., Physical Review B 96, 245205, 2017), so hole barriers are probably too low. So these values are this method's, and aren't known to be a real contact's.", "properties": {}}, "notes": ["every interface is clean and at 0 K; the search lets the outer 3 to 4 Å of each crystal mix, which for a reactive metal can take up most or all of the contact, as that may be only 11 Å thick", "the search is short and can miss the lowest arrangement, and the barriers have no image lowering or band bending", "the k-mesh is shifted to leave out the zone's centre, so states at a band's very edge aren't sampled; a negative barrier means that the Fermi level lies in the band, and its size is rough", "VASP supplied the band edges' small steps from the k-mesh to the true extrema, and the spin–orbit shift", "in choosing the cells, any more or less O than a stoichiometric face has was priced at whichever end of the semiconductor's range of chemical potentials favours it least"], "caution": "Some of these results are doubtful; see the notes after them.", "electron_barrier_eV": 0.28, "hole_barrier_eV": 2.22, "hse06_band_gap_eV": 2.5, "interface_energy_J_per_m2": 3.24, "interface_energy_with_no_reservoir_J_per_m2": 3.24, "values_are": "means over the cells", "cells_without_a_result": 0, "barrier_standard_error_eV": 0.19, "barrier_standard_error_is": "from the 0.27 eV by which such a contact's cells usually scatter", "chemical_potentials_against_the_elements_eV": {"Zn": -1.64, "O": -1.64, "Os": 0.0}, "cells": [{"contact_face": "(0001)", "contact_strains_percent": [2.5, -4.5], "area_angstrom2": 50.8, "formula": "O48Os64Zn48", "electron_barrier_eV": 0.31, "hole_barrier_eV": 2.19, "interface_energy_J_per_m2": 3.08, "k_mesh": [6, 4, 1], "largest_force_eV_per_angstrom": 0.098, "relaxation_settled": true, "thickest_mixed_layer_angstrom": 0.0, "contact_atoms": 64, "contact_atoms_over_3.6_angstrom_from_the_semiconductors": 48, "structure_from_the_learned_potential": {"lattice_angstrom": [[0.0, 5.226, 0.0], [-9.716, 0.0, 0.0], [-0.056, -0.013, 40.244]], "species": ["Os", "Os", "Os", "Os", "Os", "Os", "Os", "Os", "Os", "Os", "Os", "Os", "Os", "Os", "Os", "Os", "O", "O", "O", "Zn", "Zn", "Zn", "Zn", "Zn", "Zn", "O", "O", "O", "O", "O", "O", "Zn", "Zn", "Zn", "O", "Zn", "Zn", "O", "O", "Zn", "Zn", "O", "Zn", "O", "Zn", "O", "Zn", "O", "Zn", "O", "Zn", "O", "Zn", "O", "Zn", "O", "Zn", "O", "Zn", "O", "Zn", "O", "Zn", "O", "Zn", "O", "Zn", "O", "Zn", "O", "Zn", "O", "Zn", "O", "Zn", "O", "Zn", "O", "Zn", "O", "Zn", "O", "Zn", "O", "Zn", "O", "Zn", "O", "Zn", "O", "O", "Zn", "Zn", "O", "Zn", "Zn", "Zn", "O", "O", "O", "O", "O", "O", "Zn", "Zn", "Zn", "Zn", "Zn", "Zn", "O", "O", "O", "Os", "Os", "Os", "Os", "Os", "Os", "Os", "Os", "Os", "Os", "Os", "Os", "Os", "Os", "Os", "Os", "Os", "Os", "Os", "Os", "Os", "Os", "Os", "Os", "Os", "Os", "Os", "Os", "Os", "Os", "Os", "Os", "Os", "Os", "Os", "Os", "Os", "Os", "Os", "Os", "Os", "Os", "Os", "Os", "Os", "Os", "Os", "Os"], "cartesian_positions_angstrom": [[-7.296, 1.16, -14.679], [-2.365, 1.143, -14.681], [-2.41, 3.755, -14.676], [-0.001, 5.046, -14.667], [-4.847, 2.44, -14.662], [-4.836, 5.053, -14.661], [-9.663, 2.463, -14.64], [-7.217, 3.746, -14.639], [-8.124, 5.094, -12.615], [-3.264, 2.427, -12.596], [-5.746, 1.128, -12.58], [-3.227, 5.09, -12.57], [-0.754, 1.114, -12.562], [-0.925, 3.714, -12.502], [-5.563, 3.712, -12.479], [-8.082, 2.513, -12.44], [-8.108, 3.093, -10.338], [-1.496, 3.346, -10.324], [-4.981, 3.38, -10.308], [-4.844, 0.141, -10.273], [-1.64, 0.108, -10.25], [-8.098, 5.164, -10.096], [-3.242, 2.718, -9.523], [-6.486, 2.578, -9.34], [-9.714, 2.564, -9.334], [-3.241, 0.732, -9.296], [-6.472, 0.607, -9.243], [-0.012, 0.593, -9.238], [-3.239, 3.258, -7.593], [-9.713, 3.214, -7.479], [-6.485, 3.22, -7.482], [-3.242, 5.234, -7.447], [-6.464, 5.191, -7.375], [-0.017, 5.186, -7.368], [-8.098, 0.612, -6.51], [-4.828, 2.621, -6.571], [-1.654, 2.618, -6.568], [-1.639, 0.637, -6.518], [-4.844, 0.64, -6.518], [-8.097, 2.589, -6.525], [-4.856, 0.0, -4.647], [-4.854, 3.245, -4.699], [-1.623, -0.001, -4.646], [-1.623, 3.244, -4.698], [-8.097, -0.006, -4.634], [-8.097, 3.243, -4.673], [-6.478, 2.62, -3.74], [-6.478, 0.64, -3.74], [-3.239, 2.62, -3.74], [-3.239, 0.64, -3.74], [0.0, 2.62, -3.74], [0.0, 0.64, -3.74], [-3.239, 0.008, -1.87], [-3.239, 3.253, -1.87], [0.0, 0.008, -1.87], [0.0, 3.253, -1.87], [-6.478, 0.008, -1.87], [-6.478, 3.253, -1.87], [-4.858, 2.62, -0.935], [-4.858, 0.64, -0.935], [-1.619, 2.62, -0.935], [-1.619, 0.64, -0.935], [-8.097, 2.62, -0.935], [-8.097, 0.64, -0.935], [-1.619, 0.008, 0.935], [-1.619, 3.253, 0.935], [-8.097, 0.008, 0.935], [-8.097, 3.253, 0.935], [-4.858, 0.008, 0.935], [-4.858, 3.253, 0.935], [-3.239, 2.62, 1.87], [-3.239, 0.64, 1.87], [0.0, 2.62, 1.87], [0.0, 0.64, 1.87], [-6.478, 2.62, 1.87], [-6.478, 0.64, 1.87], [0.0, 0.008, 3.74], [0.0, 3.253, 3.74], [-6.478, 0.008, 3.74], [-6.478, 3.253, 3.74], [-3.239, 0.008, 3.74], [-3.239, 3.253, 3.74], [-1.616, 2.614, 4.647], [-1.616, 0.633, 4.697], [-8.1, 2.615, 4.648], [-8.101, 0.633, 4.698], [-4.858, 2.608, 4.636], [-4.858, 0.631, 4.673], [-4.858, 5.207, 6.526], [-8.111, 3.258, 6.517], [-1.599, 3.254, 6.517], [-1.586, 5.235, 6.568], [-8.126, 5.239, 6.571], [-4.856, 3.229, 6.51], [-3.222, 2.579, 7.37], [-6.491, 2.586, 7.376], [-9.712, 2.627, 7.447], [-3.242, 0.607, 7.479], [-6.47, 0.613, 7.483], [-9.716, 0.651, 7.591], [-3.225, 3.213, 9.239], [-6.485, 3.229, 9.243], [-9.713, 3.351, 9.294], [-3.241, 5.185, 9.335], [-6.469, 5.202, 9.343], [0.001, 0.112, 9.518], [-4.859, 2.565, 10.097], [-1.597, 2.725, 10.25], [-8.113, 2.759, 10.272], [-7.978, 0.772, 10.311], [-1.74, 0.736, 10.324], [-4.846, 0.492, 10.338], [-4.874, 5.119, 12.438], [-7.394, 1.086, 12.476], [-2.305, 1.086, 12.5], [-2.488, 3.712, 12.562], [-0.01, 2.468, 12.571], [-7.199, 3.728, 12.578], [-9.688, 5.026, 12.597], [-4.828, 2.472, 12.614], [-5.736, 1.121, 14.639], [-3.289, 5.064, 14.64], [-8.118, 2.428, 14.658], [-8.107, 5.039, 14.659], [-3.237, 2.421, 14.668], [-0.826, 1.13, 14.675], [-0.874, 3.744, 14.681], [-5.658, 3.76, 14.68], [-4.868, 2.43, 16.853], [-4.87, 5.057, 16.858], [-2.436, 1.125, 16.86], [-9.728, 2.436, 16.859], [-2.456, 3.746, 16.857], [-9.725, 5.046, 16.86], [-7.306, 1.127, 16.858], [-7.29, 3.738, 16.857], [-3.276, 2.434, 19.032], [-3.278, 5.05, 19.036], [-0.841, 1.129, 19.032], [-8.134, 2.436, 19.034], [-0.853, 3.742, 19.032], [-8.133, 5.046, 19.033], [-5.712, 1.13, 19.033], [-5.698, 3.742, 19.03], [-4.877, 2.433, 21.211], [-4.876, 5.048, 21.209], [-2.44, 1.129, 21.211], [-9.732, 2.436, 21.208], [-2.452, 3.741, 21.212], [-9.734, 5.046, 21.212], [-7.311, 1.128, 21.214], [-7.298, 3.742, 21.21], [-3.284, 2.433, 23.384], [-3.281, 5.05, 23.384], [-0.838, 1.133, 23.387], [-8.139, 2.444, 23.386], [-0.857, 3.738, 23.384], [-8.141, 5.043, 23.39], [-5.72, 1.126, 23.385], [-5.704, 3.74, 23.385]]}, "structure_relaxed_in_r2scan": {"lattice_angstrom": [[0.0, 5.226, 0.0], [-9.716, 0.0, 0.0], [-0.025, -0.01, 40.212]], "species": ["Os", "Os", "Os", "Os", "Os", "Os", "Os", "Os", "Os", "Os", "Os", "Os", "Os", "Os", "Os", "Os", "O", "O", "O", "Zn", "Zn", "Zn", "Zn", "Zn", "Zn", "O", "O", "O", "O", "O", "O", "Zn", "Zn", "Zn", "O", "Zn", "Zn", "O", "O", "Zn", "Zn", "O", "Zn", "O", "Zn", "O", "Zn", "O", "Zn", "O", "Zn", "O", "Zn", "O", "Zn", "O", "Zn", "O", "Zn", "O", "Zn", "O", "Zn", "O", "Zn", "O", "Zn", "O", "Zn", "O", "Zn", "O", "Zn", "O", "Zn", "O", "Zn", "O", "Zn", "O", "Zn", "O", "Zn", "O", "Zn", "O", "Zn", "O", "Zn", "O", "O", "Zn", "Zn", "O", "Zn", "Zn", "Zn", "O", "O", "O", "O", "O", "O", "Zn", "Zn", "Zn", "Zn", "Zn", "Zn", "O", "O", "O", "Os", "Os", "Os", "Os", "Os", "Os", "Os", "Os", "Os", "Os", "Os", "Os", "Os", "Os", "Os", "Os", "Os", "Os", "Os", "Os", "Os", "Os", "Os", "Os", "Os", "Os", "Os", "Os", "Os", "Os", "Os", "Os", "Os", "Os", "Os", "Os", "Os", "Os", "Os", "Os", "Os", "Os", "Os", "Os", "Os", "Os", "Os", "Os"], "cartesian_positions_angstrom": [[-7.292, 1.144, -14.684], [-2.366, 1.142, -14.668], [-2.41, 3.757, -14.682], [0.012, 5.049, -14.671], [-4.833, 2.441, -14.661], [-4.842, 5.066, -14.653], [-9.669, 2.454, -14.659], [-7.22, 3.739, -14.655], [-8.112, 5.097, -12.636], [-3.255, 2.442, -12.613], [-5.756, 1.122, -12.596], [-3.234, 5.102, -12.579], [-0.731, 1.106, -12.579], [-0.94, 3.708, -12.518], [-5.542, 3.706, -12.493], [-8.078, 2.493, -12.452], [-8.108, 3.128, -10.344], [-1.518, 3.346, -10.331], [-4.967, 3.379, -10.33], [-4.843, 0.165, -10.298], [-1.637, 0.128, -10.289], [-8.097, 5.211, -10.119], [-3.241, 2.718, -9.506], [-6.485, 2.596, -9.363], [-9.72, 2.582, -9.355], [-3.238, 0.738, -9.28], [-6.462, 0.628, -9.234], [-0.02, 0.613, -9.232], [-3.242, 3.265, -7.572], [-9.714, 3.225, -7.474], [-6.484, 3.23, -7.479], [-3.241, 5.245, -7.464], [-6.461, 5.204, -7.397], [-0.019, 5.198, -7.392], [-8.098, 0.618, -6.504], [-4.835, 2.621, -6.579], [-1.648, 2.619, -6.577], [-1.638, 0.642, -6.505], [-4.843, 0.644, -6.506], [-8.098, 2.594, -6.54], [-4.855, -0.001, -4.657], [-4.855, 3.244, -4.689], [-1.622, -0.002, -4.656], [-1.623, 3.244, -4.688], [-8.097, -0.007, -4.65], [-8.097, 3.242, -4.667], [-6.478, 2.62, -3.74], [-6.478, 0.64, -3.74], [-3.239, 2.62, -3.74], [-3.239, 0.64, -3.74], [0.0, 2.62, -3.74], [0.0, 0.64, -3.74], [-3.239, 0.008, -1.87], [-3.239, 3.253, -1.87], [0.0, 0.008, -1.87], [0.0, 3.253, -1.87], [-6.478, 0.008, -1.87], [-6.478, 3.253, -1.87], [-4.858, 2.62, -0.935], [-4.858, 0.64, -0.935], [-1.619, 2.62, -0.935], [-1.619, 0.64, -0.935], [-8.097, 2.62, -0.935], [-8.097, 0.64, -0.935], [-1.619, 0.008, 0.935], [-1.619, 3.253, 0.935], [-8.097, 0.008, 0.935], [-8.097, 3.253, 0.935], [-4.858, 0.008, 0.935], [-4.858, 3.253, 0.935], [-3.239, 2.62, 1.87], [-3.239, 0.64, 1.87], [0.0, 2.62, 1.87], [0.0, 0.64, 1.87], [-6.478, 2.62, 1.87], [-6.478, 0.64, 1.87], [0.0, 0.008, 3.74], [0.0, 3.253, 3.74], [-6.478, 0.008, 3.74], [-6.478, 3.253, 3.74], [-3.239, 0.008, 3.74], [-3.239, 3.253, 3.74], [-1.616, 2.612, 4.658], [-1.616, 0.631, 4.689], [-8.1, 2.613, 4.659], [-8.1, 0.632, 4.69], [-4.858, 2.607, 4.651], [-4.858, 0.63, 4.668], [-4.858, 5.209, 6.541], [-8.112, 3.259, 6.508], [-1.602, 3.257, 6.507], [-1.591, 5.234, 6.579], [-8.12, 5.236, 6.58], [-4.858, 3.233, 6.506], [-3.22, 2.589, 7.396], [-6.495, 2.594, 7.401], [-9.715, 2.635, 7.467], [-3.242, 0.614, 7.477], [-6.471, 0.62, 7.482], [-9.714, 0.655, 7.575], [-3.22, 3.228, 9.236], [-6.495, 3.243, 9.239], [-9.719, 3.351, 9.285], [-3.238, 5.198, 9.358], [-6.472, 5.212, 9.367], [0.001, 0.106, 9.508], [-4.859, 2.603, 10.127], [-1.604, 2.741, 10.294], [-8.114, 2.777, 10.303], [-7.991, 0.765, 10.336], [-1.723, 0.733, 10.335], [-4.85, 0.516, 10.352], [-4.884, 5.097, 12.459], [-7.424, 1.083, 12.499], [-2.305, 1.087, 12.524], [-2.518, 3.709, 12.586], [-0.012, 2.479, 12.587], [-7.206, 3.726, 12.604], [-9.71, 5.045, 12.621], [-4.854, 2.475, 12.644], [-5.746, 1.115, 14.663], [-3.296, 5.058, 14.666], [-8.122, 2.444, 14.661], [-8.132, 5.044, 14.669], [-3.261, 2.427, 14.679], [-0.839, 1.134, 14.689], [-0.883, 3.744, 14.676], [-5.673, 3.747, 14.693], [-4.898, 2.427, 16.837], [-4.885, 5.052, 16.843], [-2.455, 1.126, 16.845], [-9.744, 2.437, 16.843], [-2.481, 3.748, 16.838], [-9.748, 5.048, 16.844], [-7.329, 1.131, 16.837], [-7.312, 3.745, 16.839], [-3.268, 2.435, 19.028], [-3.266, 5.051, 19.036], [-0.828, 1.129, 19.026], [-8.125, 2.438, 19.03], [-0.85, 3.743, 19.026], [-8.124, 5.051, 19.025], [-5.706, 1.128, 19.033], [-5.684, 3.741, 19.026], [-4.87, 2.438, 21.196], [-4.869, 5.051, 21.191], [-2.427, 1.13, 21.194], [-9.727, 2.438, 21.185], [-2.45, 3.742, 21.194], [-9.726, 5.048, 21.193], [-7.309, 1.128, 21.195], [-7.287, 3.74, 21.188], [-3.244, 2.436, 23.376], [-3.247, 5.05, 23.378], [-0.796, 1.134, 23.382], [-8.107, 2.44, 23.378], [-0.821, 3.739, 23.376], [-8.094, 5.04, 23.383], [-5.68, 1.132, 23.382], [-5.664, 3.743, 23.384]]}}, {"contact_face": "(10-10)", "contact_strains_percent": [-0.0, -4.5], "area_angstrom2": 67.7, "formula": "O64Os72Zn64", "electron_barrier_eV": 0.24, "hole_barrier_eV": 2.26, "interface_energy_J_per_m2": 3.39, "k_mesh": [6, 2, 1], "largest_force_eV_per_angstrom": 0.057, "relaxation_settled": true, "thickest_mixed_layer_angstrom": 0.0, "contact_atoms": 72, "contact_atoms_over_3.6_angstrom_from_the_semiconductors": 48, "structure_from_the_learned_potential": {"lattice_angstrom": [[0.0, 5.226, 0.0], [-12.955, 0.0, 0.0], [-5.396, 2.622, 37.461]], "species": ["Os", "Os", "Os", "Os", "Os", "Os", "Os", "Os", "Os", "Os", "Os", "Os", "Os", "Os", "Os", "Os", "Os", "Os", "Os", "Os", "Os", "Os", "Os", "Os", "Zn", "Zn", "O", "Zn", "O", "O", "O", "Zn", "Zn", "Zn", "O", "O", "O", "O", "Zn", "Zn", "O", "O", "Zn", "Zn", "O", "O", "Zn", "Zn", "O", "O", "O", "O", "Zn", "Zn", "Zn", "Zn", "Zn", "O", "Zn", "O", "Zn", "O", "Zn", "O", "Zn", "O", "Zn", "O", "Zn", "O", "Zn", "O", "Zn", "O", "Zn", "O", "Zn", "O", "Zn", "O", "Zn", "O", "Zn", "O", "Zn", "O", "Zn", "O", "Zn", "O", "Zn", "O", "Zn", "O", "Zn", "O", "Zn", "O", "Zn", "O", "Zn", "O", "Zn", "O", "Zn", "O", "Zn", "O", "Zn", "O", "Zn", "O", "Zn", "O", "Zn", "O", "Zn", "O", "Zn", "O", "Zn", "Zn", "Zn", "Zn", "O", "O", "O", "O", "Zn", "Zn", "O", "O", "Zn", "Zn", "O", "O", "Zn", "Zn", "O", "O", "O", "O", "Zn", "Zn", "Zn", "O", "O", "Zn", "O", "O", "Zn", "Zn", "Os", "Os", "Os", "Os", "Os", "Os", "Os", "Os", "Os", "Os", "Os", "Os", "Os", "Os", "Os", "Os", "Os", "Os", "Os", "Os", "Os", "Os", "Os", "Os", "Os", "Os", "Os", "Os", "Os", "Os", "Os", "Os", "Os", "Os", "Os", "Os", "Os", "Os", "Os", "Os", "Os", "Os", "Os", "Os", "Os", "Os", "Os", "Os"], "cartesian_positions_angstrom": [[-8.102, 3.407, -15.53], [-12.42, 0.798, -15.52], [-3.784, 0.798, -15.523], [-3.793, 3.415, -15.529], [-12.412, 3.414, -15.524], [-8.102, 0.797, -15.49], [-1.626, 2.125, -14.769], [-1.625, 4.711, -14.739], [-10.262, 2.114, -14.719], [-5.941, 2.115, -14.721], [-10.259, 4.707, -14.699], [-5.945, 4.707, -14.7], [-3.769, 2.092, -13.167], [-12.428, 2.093, -13.164], [-8.1, 2.147, -13.136], [-12.428, 4.713, -13.138], [-3.77, 4.713, -13.14], [-8.1, 4.665, -13.133], [-1.623, 0.803, -12.503], [-10.198, 0.796, -12.448], [-6.007, 0.796, -12.449], [-1.626, 3.393, -12.291], [-10.372, 3.378, -12.221], [-5.831, 3.378, -12.228], [-8.099, 5.255, -10.395], [-4.831, 0.072, -10.281], [-4.995, 3.29, -10.294], [-11.37, 0.074, -10.279], [-11.203, 3.292, -10.289], [-1.62, 3.255, -10.219], [-8.102, 3.333, -10.151], [-1.624, 5.253, -10.088], [-3.333, 2.613, -9.426], [-12.865, 2.613, -9.424], [-9.708, 0.641, -9.327], [-6.49, 0.642, -9.327], [-3.276, 0.645, -9.272], [-12.925, 0.644, -9.273], [-9.631, 2.602, -9.279], [-6.567, 2.603, -9.283], [-3.25, 3.225, -7.546], [-12.947, 3.225, -7.545], [-6.492, 5.216, -7.458], [-9.705, 5.216, -7.457], [-9.727, 3.243, -7.426], [-6.469, 3.243, -7.429], [-3.261, 5.198, -7.396], [-12.937, 5.198, -7.396], [-1.622, 0.621, -6.539], [-8.098, 0.636, -6.534], [-11.324, 0.627, -6.526], [-4.873, 0.627, -6.526], [-1.621, 2.608, -6.583], [-11.352, 2.605, -6.53], [-4.845, 2.606, -6.531], [-8.097, 2.614, -6.508], [-4.864, 0.001, -4.649], [-4.851, 3.248, -4.676], [-1.62, -0.002, -4.652], [-1.619, 3.239, -4.712], [-11.33, 0.001, -4.649], [-11.343, 3.248, -4.675], [-8.097, 0.008, -4.659], [-8.097, 3.256, -4.656], [-6.478, 2.62, -3.74], [-6.478, 0.64, -3.74], [-3.239, 2.62, -3.74], [-3.239, 0.64, -3.74], [0.0, 2.62, -3.74], [0.0, 0.64, -3.74], [-9.716, 2.62, -3.74], [-9.716, 0.64, -3.74], [-3.239, 0.008, -1.87], [-3.239, 3.253, -1.87], [0.0, 0.008, -1.87], [0.0, 3.253, -1.87], [-9.716, 0.008, -1.87], [-9.716, 3.253, -1.87], [-6.478, 0.008, -1.87], [-6.478, 3.253, -1.87], [-4.858, 2.62, -0.935], [-4.858, 0.64, -0.935], [-1.619, 2.62, -0.935], [-1.619, 0.64, -0.935], [-11.336, 2.62, -0.935], [-11.336, 0.64, -0.935], [-8.097, 2.62, -0.935], [-8.097, 0.64, -0.935], [-1.619, 0.008, 0.935], [-1.619, 3.253, 0.935], [-11.336, 0.008, 0.935], [-11.336, 3.253, 0.935], [-8.097, 0.008, 0.935], [-8.097, 3.253, 0.935], [-4.858, 0.008, 0.935], [-4.858, 3.253, 0.935], [-3.239, 2.62, 1.87], [-3.239, 0.64, 1.87], [0.0, 2.62, 1.87], [0.0, 0.64, 1.87], [-9.716, 2.62, 1.87], [-9.716, 0.64, 1.87], [-6.478, 2.62, 1.87], [-6.478, 0.64, 1.87], [0.0, 0.008, 3.74], [0.0, 3.253, 3.74], [-9.716, 0.008, 3.74], [-9.716, 3.253, 3.74], [-6.478, 0.008, 3.74], [-6.478, 3.253, 3.74], [-3.239, 0.008, 3.74], [-3.239, 3.253, 3.74], [-1.614, 2.616, 4.651], [-1.627, 0.637, 4.674], [-11.336, 2.623, 4.66], [-11.336, 0.645, 4.655], [-8.102, 2.616, 4.651], [-8.09, 0.637, 4.674], [-4.858, 2.613, 4.653], [-4.858, 0.628, 4.712], [-11.336, 5.232, 6.507], [-8.082, 5.224, 6.531], [-1.635, 5.224, 6.531], [-4.858, 5.226, 6.584], [-1.604, 3.246, 6.526], [-8.109, 3.246, 6.525], [-4.857, 3.24, 6.539], [-11.334, 3.255, 6.534], [-3.217, 2.592, 7.397], [-6.496, 2.593, 7.397], [-9.707, 0.638, 7.425], [-0.009, 0.637, 7.427], [-12.94, 2.61, 7.46], [-9.728, 2.611, 7.46], [-3.229, 0.619, 7.546], [-6.488, 0.619, 7.545], [-9.804, 5.226, 9.279], [-12.867, 5.225, 9.28], [-3.203, 3.268, 9.271], [-6.509, 3.268, 9.271], [-12.942, 3.264, 9.328], [-9.724, 3.265, 9.327], [-3.148, 5.237, 9.426], [-6.568, 5.237, 9.427], [-4.856, 2.65, 10.086], [-11.336, 0.731, 10.148], [-4.858, 0.653, 10.219], [-1.649, 2.698, 10.279], [-1.484, 0.69, 10.289], [-8.233, 0.689, 10.288], [-8.063, 2.696, 10.28], [-11.332, 2.652, 10.396], [-0.659, 0.773, 12.222], [-9.069, 0.774, 12.22], [-4.864, 0.789, 12.291], [-9.247, 3.418, 12.442], [-0.481, 3.419, 12.448], [-4.86, 3.425, 12.499], [-11.341, 2.064, 13.127], [-2.71, 2.111, 13.135], [-7.009, 2.111, 13.132], [-11.338, 4.769, 13.135], [-2.711, 4.713, 13.164], [-7.009, 4.713, 13.16], [-9.182, 2.104, 14.69], [-0.542, 2.104, 14.696], [-9.179, 4.736, 14.714], [-0.544, 4.736, 14.719], [-4.861, 2.108, 14.732], [-4.862, 4.746, 14.766], [-11.339, 3.417, 15.487], [-2.694, 0.81, 15.524], [-7.03, 0.81, 15.519], [-7.022, 3.418, 15.516], [-2.702, 3.418, 15.52], [-11.34, 0.803, 15.525], [-9.182, 0.806, 17.121], [-4.861, 0.807, 17.131], [-0.542, 0.805, 17.128], [-9.184, 3.417, 17.095], [-4.86, 3.418, 17.121], [-0.541, 3.416, 17.099], [-11.341, 4.718, 17.929], [-7.024, 4.721, 17.931], [-2.699, 4.72, 17.939], [-11.34, 2.114, 17.931], [-7.024, 2.114, 17.93], [-2.7, 2.113, 17.939], [-9.184, 4.722, 19.516], [-4.859, 4.722, 19.524], [-0.542, 4.72, 19.526], [-9.184, 2.115, 19.517], [-4.859, 2.115, 19.526], [-0.542, 2.115, 19.527], [-11.342, 3.416, 20.357], [-7.023, 3.417, 20.334], [-2.699, 3.416, 20.36], [-11.341, 0.804, 20.329], [-7.022, 0.806, 20.326], [-2.7, 0.805, 20.335]]}, "structure_relaxed_in_r2scan": {"lattice_angstrom": [[0.0, 5.226, 0.0], [-12.955, 0.0, 0.0], [-5.399, 2.614, 37.487]], "species": ["Os", "Os", "Os", "Os", "Os", "Os", "Os", "Os", "Os", "Os", "Os", "Os", "Os", "Os", "Os", "Os", "Os", "Os", "Os", "Os", "Os", "Os", "Os", "Os", "Zn", "Zn", "O", "Zn", "O", "O", "O", "Zn", "Zn", "Zn", "O", "O", "O", "O", "Zn", "Zn", "O", "O", "Zn", "Zn", "O", "O", "Zn", "Zn", "O", "O", "O", "O", "Zn", "Zn", "Zn", "Zn", "Zn", "O", "Zn", "O", "Zn", "O", "Zn", "O", "Zn", "O", "Zn", "O", "Zn", "O", "Zn", "O", "Zn", "O", "Zn", "O", "Zn", "O", "Zn", "O", "Zn", "O", "Zn", "O", "Zn", "O", "Zn", "O", "Zn", "O", "Zn", "O", "Zn", "O", "Zn", "O", "Zn", "O", "Zn", "O", "Zn", "O", "Zn", "O", "Zn", "O", "Zn", "O", "Zn", "O", "Zn", "O", "Zn", "O", "Zn", "O", "Zn", "O", "Zn", "O", "Zn", "Zn", "Zn", "Zn", "O", "O", "O", "O", "Zn", "Zn", "O", "O", "Zn", "Zn", "O", "O", "Zn", "Zn", "O", "O", "O", "O", "Zn", "Zn", "Zn", "O", "O", "Zn", "O", "O", "Zn", "Zn", "Os", "Os", "Os", "Os", "Os", "Os", "Os", "Os", "Os", "Os", "Os", "Os", "Os", "Os", "Os", "Os", "Os", "Os", "Os", "Os", "Os", "Os", "Os", "Os", "Os", "Os", "Os", "Os", "Os", "Os", "Os", "Os", "Os", "Os", "Os", "Os", "Os", "Os", "Os", "Os", "Os", "Os", "Os", "Os", "Os", "Os", "Os", "Os"], "cartesian_positions_angstrom": [[-8.1, 3.426, -15.505], [-12.415, 0.82, -15.544], [-3.787, 0.82, -15.548], [-3.791, 3.432, -15.509], [-12.409, 3.432, -15.503], [-8.1, 0.813, -15.522], [-1.624, 2.139, -14.795], [-1.624, 4.738, -14.755], [-10.256, 2.128, -14.742], [-5.944, 2.128, -14.746], [-10.259, 4.727, -14.718], [-5.94, 4.727, -14.72], [-3.762, 2.108, -13.176], [-12.439, 2.109, -13.174], [-8.101, 2.156, -13.147], [-12.428, 4.74, -13.143], [-3.771, 4.74, -13.144], [-8.099, 4.71, -13.128], [-1.622, 0.829, -12.501], [-10.215, 0.801, -12.456], [-5.984, 0.801, -12.459], [-1.625, 3.429, -12.327], [-10.346, 3.405, -12.265], [-5.855, 3.405, -12.267], [-8.098, 5.284, -10.421], [-4.864, 0.066, -10.277], [-4.995, 3.279, -10.321], [-11.335, 0.068, -10.274], [-11.203, 3.281, -10.318], [-1.622, 3.255, -10.258], [-8.098, 3.347, -10.169], [-1.621, 5.273, -10.113], [-3.332, 2.606, -9.442], [-12.867, 2.607, -9.442], [-9.688, 0.652, -9.308], [-6.508, 0.651, -9.308], [-3.289, 0.638, -9.276], [-12.91, 0.639, -9.274], [-9.629, 2.612, -9.289], [-6.567, 2.611, -9.288], [-3.249, 3.225, -7.552], [-12.947, 3.225, -7.551], [-6.496, 5.217, -7.463], [-9.7, 5.217, -7.463], [-9.728, 3.246, -7.425], [-6.468, 3.245, -7.425], [-3.262, 5.201, -7.418], [-12.935, 5.201, -7.416], [-1.621, 0.62, -6.542], [-8.098, 0.639, -6.521], [-11.324, 0.627, -6.522], [-4.872, 0.627, -6.522], [-1.621, 2.604, -6.596], [-11.354, 2.603, -6.54], [-4.842, 2.602, -6.54], [-8.098, 2.614, -6.516], [-4.863, -0.001, -4.657], [-4.851, 3.246, -4.673], [-1.619, -0.002, -4.663], [-1.62, 3.238, -4.713], [-11.331, -0.001, -4.657], [-11.343, 3.246, -4.673], [-8.097, 0.005, -4.662], [-8.097, 3.254, -4.653], [-6.478, 2.62, -3.74], [-6.478, 0.64, -3.74], [-3.239, 2.62, -3.74], [-3.239, 0.64, -3.74], [0.0, 2.62, -3.74], [0.0, 0.64, -3.74], [-9.716, 2.62, -3.74], [-9.716, 0.64, -3.74], [-3.239, 0.008, -1.87], [-3.239, 3.253, -1.87], [0.0, 0.008, -1.87], [0.0, 3.253, -1.87], [-9.716, 0.008, -1.87], [-9.716, 3.253, -1.87], [-6.478, 0.008, -1.87], [-6.478, 3.253, -1.87], [-4.858, 2.62, -0.935], [-4.858, 0.64, -0.935], [-1.619, 2.62, -0.935], [-1.619, 0.64, -0.935], [-11.336, 2.62, -0.935], [-11.336, 0.64, -0.935], [-8.097, 2.62, -0.935], [-8.097, 0.64, -0.935], [-1.619, 0.008, 0.935], [-1.619, 3.253, 0.935], [-11.336, 0.008, 0.935], [-11.336, 3.253, 0.935], [-8.097, 0.008, 0.935], [-8.097, 3.253, 0.935], [-4.858, 0.008, 0.935], [-4.858, 3.253, 0.935], [-3.239, 2.62, 1.87], [-3.239, 0.64, 1.87], [0.0, 2.62, 1.87], [0.0, 0.64, 1.87], [-9.716, 2.62, 1.87], [-9.716, 0.64, 1.87], [-6.478, 2.62, 1.87], [-6.478, 0.64, 1.87], [0.0, 0.008, 3.74], [0.0, 3.253, 3.74], [-9.716, 0.008, 3.74], [-9.716, 3.253, 3.74], [-6.478, 0.008, 3.74], [-6.478, 3.253, 3.74], [-3.239, 0.008, 3.74], [-3.239, 3.253, 3.74], [-1.614, 2.613, 4.656], [-1.626, 0.634, 4.672], [-11.336, 2.618, 4.661], [-11.336, 0.643, 4.651], [-8.102, 2.613, 4.656], [-8.09, 0.635, 4.671], [-4.858, 2.611, 4.662], [-4.858, 0.626, 4.711], [-11.336, 5.23, 6.514], [-8.079, 5.218, 6.537], [-1.635, 5.218, 6.538], [-4.857, 5.22, 6.594], [-1.606, 3.243, 6.52], [-8.109, 3.243, 6.519], [-4.857, 3.236, 6.539], [-11.335, 3.255, 6.519], [-3.216, 2.592, 7.413], [-6.499, 2.592, 7.414], [-9.705, 0.637, 7.42], [-0.01, 0.637, 7.423], [-12.937, 2.608, 7.46], [-9.732, 2.608, 7.459], [-3.229, 0.616, 7.548], [-6.486, 0.616, 7.548], [-9.803, 5.23, 9.283], [-12.864, 5.23, 9.287], [-3.19, 3.257, 9.27], [-6.523, 3.258, 9.27], [-12.924, 3.27, 9.306], [-9.743, 3.27, 9.304], [-3.147, 5.224, 9.438], [-6.568, 5.226, 9.438], [-4.856, 2.666, 10.107], [-11.332, 0.74, 10.165], [-4.857, 0.648, 10.252], [-1.615, 2.685, 10.269], [-1.484, 0.672, 10.315], [-8.231, 0.674, 10.313], [-8.097, 2.687, 10.272], [-11.333, 2.678, 10.417], [-0.631, 0.796, 12.262], [-9.095, 0.795, 12.257], [-4.861, 0.819, 12.32], [-9.226, 3.417, 12.45], [-0.501, 3.418, 12.454], [-4.863, 3.445, 12.495], [-11.341, 2.1, 13.122], [-2.715, 2.13, 13.138], [-7.012, 2.131, 13.136], [-11.34, 4.771, 13.141], [-2.723, 4.724, 13.17], [-7.002, 4.725, 13.168], [-9.182, 2.117, 14.711], [-0.545, 2.117, 14.714], [-9.184, 4.743, 14.735], [-0.542, 4.743, 14.74], [-4.861, 2.128, 14.748], [-4.862, 4.754, 14.788], [-11.341, 3.428, 15.515], [-2.694, 0.821, 15.502], [-7.032, 0.822, 15.496], [-7.026, 3.435, 15.537], [-2.699, 3.435, 15.541], [-11.34, 0.815, 15.498], [-9.184, 0.819, 17.123], [-4.862, 0.824, 17.135], [-0.542, 0.818, 17.131], [-9.184, 3.431, 17.148], [-4.861, 3.434, 17.177], [-0.542, 3.429, 17.154], [-11.341, 4.736, 17.937], [-7.025, 4.74, 17.939], [-2.699, 4.74, 17.945], [-11.34, 2.125, 17.941], [-7.024, 2.127, 17.939], [-2.7, 2.127, 17.949], [-9.186, 4.739, 19.534], [-4.859, 4.74, 19.54], [-0.543, 4.736, 19.542], [-9.184, 2.127, 19.53], [-4.86, 2.127, 19.54], [-0.544, 2.125, 19.538], [-11.342, 3.429, 20.326], [-7.023, 3.434, 20.303], [-2.7, 3.431, 20.331], [-11.342, 0.818, 20.349], [-7.023, 0.824, 20.345], [-2.7, 0.819, 20.356]]}}], "notes_on_the_results": {"notes": ["at electron barriers under 0.37 eV the Fermi level is inside r²SCAN's own conduction band, whose electrons may hold the barrier up"]}, "run_times": ["structure search with the learned potential PET-MAD, 4 runs (144 to 200 atoms): 495 to 936 s each on 16 vCPUs (AMD EPYC, Intel Xeon).", "r²SCAN relaxation in our DFT code, 2 runs (160 to 200 atoms): 316 to 581 s each on 16 vCPUs (AMD EPYC).", "r²SCAN single point in our DFT code (160 atoms): 3,077 s on 16 vCPUs (Intel Xeon).", "r²SCAN single point in our DFT code (200 atoms): 377 s on 16 vCPUs (AMD EPYC)."]}